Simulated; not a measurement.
{"series": "Permittivity and gap: perovskite AZrO₃ with 1 Sc for Zr and 1 Nb for Zr in 8 formula units, in the lowest arrangement found, stress-free", "what_changes": "A", "about": "These values are gathered from the members' own records, and the series may have further members that aren't given here. A pair of members is compared in the methods that have both. The methods disagree on it if two put it in opposite orders, each by more than any stated margin, and it's otherwise too close to tell if one is within that margin. Signs are counted likewise. A percentage is null where the mean size is within the margin. Agreement between methods doesn't show that they're right.", "quantities": [{"quantity": "1000 over the mean static permittivity", "methods_and_checks": ["DFT in VASP at 0 K, in small ordered cells, from structures that the learned potential PET-MAD proposed. Each functional has its own relaxations. A ferroelectric cell's permittivity is that of one frozen domain. So a dopant or strain that makes it more polar can lower it here, and yet raise it at room temperature, by bringing the Curie point nearer. No such permittivity has a check against measurements. Of the checks against measurements that bear on such cells, r²SCAN+rVV10 passed 2 and missed 1, as the members' records say. It missed the check of changes with doping and alloying. A doped cell is one arrangement in one shape of cell, either of which can decide the sign of a change."], "members": [{"member": "Ba", "note": "As the cell repeats, its added Nb and Sc atoms form endless rows of sites under 4 Å apart. Its own record lists a doubt.", "r²SCAN+rVV10": 16.0, "PBEsol": 14.0, "LDA": 17.3}, {"member": "Sr", "note": "As the cell repeats, its added Nb and Sc atoms form endless rows of sites under 4 Å apart. Its own record lists a doubt.", "r²SCAN+rVV10": 25.0, "PBEsol": 23.0, "LDA": 27.1}], "agreement": {"margin": 0.4, "all methods": {"on_each_member's_sign": {"agree": 2, "disagree": 0}, "on_each_pair's_order": {"agree": 1, "disagree": 0}}, "PBEsol against r²SCAN+rVV10": {"on_each_member's_sign": {"agree": 2, "disagree": 0}, "on_each_pair's_order": {"agree": 1, "disagree": 0}, "mean_difference": -2.0, "mean_absolute_difference_as_percent_of_the_mean_size": 9.8, "mean_absolute_difference_in_changes_between_members_as_percent_of_their_mean_size": 0.0}, "LDA against r²SCAN+rVV10": {"on_each_member's_sign": {"agree": 2, "disagree": 0}, "on_each_pair's_order": {"agree": 1, "disagree": 0}, "mean_difference": 1.7, "mean_absolute_difference_as_percent_of_the_mean_size": 8.3, "mean_absolute_difference_in_changes_between_members_as_percent_of_their_mean_size": 8.9}}}, {"quantity": "the permittivity between fields of ±1 MV/cm along the most polarisable axis", "methods_and_checks": ["DFT in VASP at 0 K, in small ordered cells, from structures that the learned potential PET-MAD proposed. Each functional has its own relaxations. For such cells it has no check against measurements. A doped cell is one arrangement in one shape of cell, either of which can decide the sign of a change."], "members": [{"member": "Ba", "note": "As the cell repeats, its added Nb and Sc atoms form endless rows of sites under 4 Å apart. Its own record lists a doubt.", "r²SCAN+rVV10": 64.7, "PBEsol": 73.9, "LDA": 60.5}, {"member": "Sr", "note": "As the cell repeats, its added Nb and Sc atoms form endless rows of sites under 4 Å apart. Its own record lists a doubt.", "r²SCAN+rVV10": 40.6, "PBEsol": 44.3, "LDA": 36.4}], "agreement": {"margin": 1.8, "all methods": {"on_each_member's_sign": {"agree": 2, "disagree": 0}, "on_each_pair's_order": {"agree": 1, "disagree": 0}}, "PBEsol against r²SCAN+rVV10": {"on_each_member's_sign": {"agree": 2, "disagree": 0}, "on_each_pair's_order": {"agree": 1, "disagree": 0}, "mean_difference": 6.45, "mean_absolute_difference_as_percent_of_the_mean_size": 12.3, "mean_absolute_difference_in_changes_between_members_as_percent_of_their_mean_size": 22.8}, "LDA against r²SCAN+rVV10": {"on_each_member's_sign": {"agree": 2, "disagree": 0}, "on_each_pair's_order": {"agree": 1, "disagree": 0}, "mean_difference": -4.2, "mean_absolute_difference_as_percent_of_the_mean_size": 8.0, "mean_absolute_difference_in_changes_between_members_as_percent_of_their_mean_size": 0.0}}}, {"quantity": "the gap, in eV", "methods_and_checks": ["DFT in VASP at 0 K, in small ordered cells, from structures that the learned potential PET-MAD proposed. Each functional has its own relaxations, but for the hybrids and any G₀W₀, which are on the r²SCAN+rVV10 structures. Of the checks against measurements that bear on such cells, HSE06 passed 1 and missed none, as the members' records say. A doped cell is one arrangement in one shape of cell, either of which can decide the sign of a change."], "members": [{"member": "Ba", "note": "As the cell repeats, its added Nb and Sc atoms form endless rows of sites under 4 Å apart. Its own record lists a doubt.", "r²SCAN+rVV10": 3.0, "PBEsol": 2.58, "LDA": 2.6, "HSE06": 4.0, "dielectric-dependent hybrid": 4.3}, {"member": "Sr", "note": "As the cell repeats, its added Nb and Sc atoms form endless rows of sites under 4 Å apart. Its own record lists a doubt.", "r²SCAN+rVV10": 3.45, "PBEsol": 2.98, "LDA": 2.98, "HSE06": 4.52, "dielectric-dependent hybrid": 4.92}], "agreement": {"margin": 0.02, "all methods": {"on_each_member's_sign": {"agree": 2, "disagree": 0}, "on_each_pair's_order": {"agree": 1, "disagree": 0}}, "PBEsol against r²SCAN+rVV10": {"on_each_member's_sign": {"agree": 2, "disagree": 0}, "on_each_pair's_order": {"agree": 1, "disagree": 0}, "mean_difference": -0.445, "mean_absolute_difference_as_percent_of_the_mean_size": 13.8, "mean_absolute_difference_in_changes_between_members_as_percent_of_their_mean_size": 11.1}, "LDA against r²SCAN+rVV10": {"on_each_member's_sign": {"agree": 2, "disagree": 0}, "on_each_pair's_order": {"agree": 1, "disagree": 0}, "mean_difference": -0.435, "mean_absolute_difference_as_percent_of_the_mean_size": 13.5, "mean_absolute_difference_in_changes_between_members_as_percent_of_their_mean_size": 15.6}, "HSE06 against r²SCAN+rVV10": {"on_each_member's_sign": {"agree": 2, "disagree": 0}, "on_each_pair's_order": {"agree": 1, "disagree": 0}, "mean_difference": 1.03, "mean_absolute_difference_as_percent_of_the_mean_size": 32.1, "mean_absolute_difference_in_changes_between_members_as_percent_of_their_mean_size": 15.6}, "dielectric-dependent hybrid against r²SCAN+rVV10": {"on_each_member's_sign": {"agree": 2, "disagree": 0}, "on_each_pair's_order": {"agree": 1, "disagree": 0}, "mean_difference": 1.38, "mean_absolute_difference_as_percent_of_the_mean_size": 42.9, "mean_absolute_difference_in_changes_between_members_as_percent_of_their_mean_size": 37.8}}}]}